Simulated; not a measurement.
{"formula": "LaRu4Sb12", "space_group": "Im-3", "property": "dilute substitutional solute", "of": {"solute": "Sn"}, "method": {"name": "r²SCAN supercell, relaxed in a fixed cell and corrected for its strain", "program": "dft", "known_error": "In pure non-magnetic metals, plain r²SCAN missed 22 measured heats of solution by 0.13 eV on average and up to 0.5, 32 changes of volume by 0.6 Å³ and up to 3.8, with transition metals' the worst, and 18 bindings with a vacancy by 0.07 eV and up to 0.2, and all three heats at saturation were 0.3 to 0.7 eV too high; no compound was checked."}, "notes": ["One atom of Sn took the place of one of Sb or La or Ru in a supercell of 51 atoms that repeats every 9.3 Å, and the atoms were relaxed in the fixed cell. Each of three unlike sites was calculated.", "The values leave out spin–orbit coupling."], "caution": "Some of these results are doubtful; see the notes after them.", "values": {"heat_of_solution_from_its_element_eV": null, "heat_of_solution_at_saturation_eV": null, "change_of_volume_Å3_per_solute_atom": null}, "structure": {"cell": {"a": 9.337}, "sites": [["La", "2a", 0, 0, 0], ["Ru", "8c", 0.25, 0.25, 0.25], ["Sb", "24g", 0, 0.1582, 0.3413]], "relaxed_in": "r²SCAN", "starting_structure": "a calculated one from the Materials Project"}, "ground_state": {"method": "r²SCAN", "program": "dft", "energy_above_hull_meV_per_atom": 0, "magnetic_order": "none"}, "notes_on_the_results": {"notes": ["With the Sn on Ru, a check fails. It seems to shift the Fermi level of so small a supercell, which can make its energy far too high. So the numbers below are only as calculated, and none counts as a value.", "Its heat of solution on Sb is 0.54 eV, counted from grey Sn (space group Fd-3m). That is for the growth of the host that favours the solute most, with a chemical potential, counted from the element at 0 K, of −0.18 eV for Sb, in equilibrium with solid RuSb₂ from the Materials Project and solid LaSb from the Materials Project. The heat would be 0.66 eV on La and 0.92 eV on Ru, in the growth that favours each. So those differences needn't be site preferences. The Sn prefers the site of Sb to that of La by 0.85 eV where the host is grown poorest in Sb, the site of La to that of Sb by 0.07 eV where it is poorest in La, and the site of Sb to that of Ru by 0.20 eV where it is poorest in Ru. At saturation the heat on Sb is 0.56 eV, with chemical potentials, counted from the elements at 0 K, of 0.00 eV for Sn and −0.16 eV for Sb, in equilibrium with elemental Sn, solid LaSb from the Materials Project and solid Ru₃Sn₇ from the Materials Project. The higher the heat at saturation, the less dissolves. r²SCAN puts grey tin about 0.1 eV too low beside the metal, which raises a heat that is counted from it.", "With the Sn on Sb, relaxing moves the nearest atoms: 2 Ru by 0.05 Å outwards; 2 Sb by 0.01 Å outwards. The Sn ends 0.07 Å off the site, and as nearest neighbours has 2 Ru at 2.66 Å and 2 Sb at 2.96 to 3.03 Å. By the cell's stress and the host's bulk modulus, each atom of Sn would swell the crystal by 1.6 Å³, or 7% of a mean atom's volume. This state has no moments, and no run started with one on the solute.", "On La the Sn would change the volume by +5.4 Å³, ends 1.08 Å off the site, and has 6 Sb at 2.83 to 3.35 Å and 2 Ru at 3.15 to 3.18 Å.", "No site between the atoms was calculated. Each cell was relaxed again after the Sn had been pushed 0.3 Å off its place, so that no symmetry could hold it. That lowered the cell's energy by 0.56 eV for the lone Sn on La, and the results above are for that form. A lower form may still have been missed. Zero-point motion and the entropy of vibrations are left out.", "The remaining notes are on the crystal's structure and ground state.", "The ground state's Fermi level lies about 0.7 eV below a gap of about 0.4 eV, with 1 hole between them for every 17 atoms."]}, "run_times": {"this_property": ["Choice of a supercell: 2 s on 16 vCPUs (Intel Xeon).", "r²SCAN single point, 11 runs: from 22 s (17 atoms, 432 k-points) to 3.8 min (51 atoms, 144 k-points) on 16 vCPUs (AMD EPYC), summing to 15 min.", "r²SCAN relaxation in a fixed cell, 10 runs (51 atoms, 15 k-points): from 18 s (4 steps) to 1.7 min (7 steps) on 16 vCPUs (AMD EPYC), summing to 9.7 min.", "Together these used 6.5 vCPU-hours.", "Its runs, timed or not, include those on the perfect crystal, but not any shared ones behind its elements' energies and its competing phases."]}}